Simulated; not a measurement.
{"formula": "Ba4SbP", "space_group": "P4/mmm", "property": "Mössbauer parameters", "of": {"nucleus": "121Sb"}, "method": {"name": "r²SCAN+rVV10", "program": "dft", "known_error": "In our tests its isomer shifts missed 16 measured ones by 0.5 mm/s on average, and its quadrupole couplings missed 83 measured ones of various elements, three of them Sb's, by 10% in the median."}, "notes": ["The parameters are for atoms at rest. Velocities are for the γ ray of 37.13 keV. The coupling is eQVzz, for the ground level's tabulated quadrupole moment Q of −543 mb (Stone, IAEA, INDC(NDS)-0833, 2021).", "The isomer shift is against InSb, from the density at the nucleus by a straight line that is fitted to the measured shifts of 16 sites. In our tests that line put InSb itself at +0.47 mm/s, and not at zero. How well it ranks similar crystals hasn't been tested.", "Spin–orbit coupling is left out, which can move the gradients at and beside Sb. In our tests it moved some heavy elements' by next to nothing, and Bi's in Bi₂Se₃ by over half."], "values": {"sites": {"Sb": {"isomer_shift_mm_per_s": 1.22, "quadrupole_coupling_mm_per_s": 0.3, "Vzz_1e21_V_per_m2": -0.68, "asymmetry": 0, "Vzz_axis": "along c"}}}, "structure": {"cell": {"a": 5.574, "c": 7.95}, "sites": [["Ba", "4i", 0, 0.5, 0.2715], ["Sb", "1a", 0, 0, 0], ["P", "1d", 0.5, 0.5, 0.5]], "relaxed_in": "r²SCAN+rVV10", "starting_structure": "a calculated one from the Alexandria database"}, "ground_state": {"method": "r²SCAN+rVV10", "program": "dft", "energy_above_hull_meV_per_atom": 52, "magnetic_order": "none"}, "notes_on_the_results": {"notes": ["By Löwdin's projections, Sb's valence shell holds 1.51 s and 3.92 p electrons, of which the p orbital along the axis of Vzz holds 1.29 electrons, and the two across it 1.32 each on average. These counts move charge from anions to cations, so they compare only between sites with like neighbours, and to about 0.03 electron. In our tests an imbalance of under 0.2 electron followed the gradient poorly. In a few test crystals an s electron was worth about −19 mm/s of shift, and a p electron +1."]}, "run_times": {"this_property": ["r²SCAN+rVV10 single point with electric field gradients (6 atoms, 1,694 k-points): 17 s on 16 vCPUs (AMD EPYC).", "r²SCAN+rVV10 single point with electric field gradients (6 atoms, 768 k-points): 24 s on 4 vCPUs (AMD EPYC).", "r²SCAN+rVV10 single point (6 atoms, 392 k-points): 21 s on 4 vCPUs (AMD EPYC).", "Together these used 7.5 vCPU-minutes."]}}